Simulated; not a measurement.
{"formula": "V3Mo2Fe", "space_group": "P4/mmm", "property": "optical response and colour of a metal", "method": {"name": "r²SCAN", "program": "dft", "known_error": "In our tests on 21 metals, its reflectance near 633 nm missed the measured one by 4 percentage points in the median, but by 19 to 28 in copper, TiN and AuAl₂, and in an earlier test by 38 in VN."}, "notes": ["The spectrum is that of independent particles, without local fields or spin–orbit coupling. The free electrons' damping isn't calculated, but taken as 0.1 eV. The transitions between bands are smeared by 0.1 eV, and their lifetimes, which would smooth peaks and dips, are left out.", "A reflectance is a flat surface's at normal incidence, and the colour is that of its mirror reflection in daylight. They and ε are means over polarisations. The film is free-standing and has that mean ε, and the sunlight is AM1.5G. The sphere is far smaller than the wavelength, and a value for a range is a mean over photon energy. The dip is the lowest clear local minimum from 390 to 750 nm, and its place is only rough.", "These are the figures of the magnetic order that is given, and can change much with that order. The plasma energy and colour can be far off if the moments are false.", "The lowest plasmon is taken as the first energy at which ε₁ rises through zero with an ε₂ under 2, or under 5 if that zero is sharp. The strongest peak of energy loss can lie far higher. Over 8 eV ε₁ often grazes zero, so the plasmon can be many eV wide, and another zero could have counted. Its energy hasn't been tested against measurement.", "The remaining notes are on the crystal's structure and ground state.", "r²SCAN puts the magnetic metals Cr, Fe and Co too low in energy beside many of their compounds, so one that has been made can seem unstable, most of all where that element is among its competing phases.", "r²SCAN can give a metal moments that are too large, or that the real one lacks, and can choose the wrong order."], "values": {"unscreened_plasma_energy_of_free_electrons_eV": 4.48, "least_unscreened_plasma_energy_over_polarisations_eV": 2.8, "polarisation_of_plasmon_and_onset": "across c", "lowest_plasmon_eV": 11.99, "interband_onset_eV": null, "reflectance_percent": {"450 nm": 57, "550 nm": 60, "633 nm": 61, "650 nm": 62}, "permittivity_at_633_nm": {"ε1": -1.7, "ε2": 31}, "dip_in_reflectance": {"wavelength_nm": 410, "reflectance_percent": 54}, "interband_ε2": {"0.5 eV": 114, "0.75 eV": 83, "1 eV": 58, "1.25 eV": 50, "1.5 eV": 36, "2 eV": 30, "3 eV": 22, "5 eV": 13}, "plasmonic_quality_−ε1/ε2_at_633_nm": 0.05, "colour_CIELAB": {"L*": 82, "a*": 0, "b*": 3, "C*": 3}, "sunlight_absorbed_by_an_opaque_piece_percent": 35, "daylight_through_a_10_nm_film_percent": 15, "width_of_hyperbolic_range_eV": 0.0, "absorption_of_a_small_sphere_in_water_um2_per_um3": {"400 to 700 nm": 10, "700 to 1350 nm": 3.4}, "mean_interband_ε2_from_800_to_2500_nm": 66}, "structure": {"cell": {"a": 3.038, "c": 8.992}, "sites": [["V", "1a", 0, 0, 0], ["V", "2g", 0, 0, 0.3388], ["Mo", "2h", 0.5, 0.5, 0.1713], ["Fe", "1d", 0.5, 0.5, 0.5]], "relaxed_in": "r²SCAN", "starting_structure": "a calculated one from the Alexandria database"}, "ground_state": {"method": "r²SCAN", "program": "dft", "energy_above_hull_meV_per_atom": 27, "magnetic_order": "antiferromagnetic"}, "notes_on_the_results": {"notes": ["The free electrons' plasma energy is 4.48 eV (5.1 across c and 2.8 along c). The plasmon is given for light polarised across c, where the crystal conducts best. That polarisation's ε₁ first rises through zero at 1.70 eV, but with an ε₂ of 33 that is too damped to count as a plasmon. The lowest zero that is sharp, or has little loss, is the plasmon at 11.99 eV.", "For light polarised across c, the ε₂ of the transitions between bands is already over 1 at 0.3 eV, the lowest energy that is looked at, so no onset is given. A clear window, in which it stays under 1 just above the plasmon, is looked for only where the plasmon lies under 5 eV.", "At 633 nm, depending on the polarisation, it reflects 62% across c and 60% along c, a contrast of 2 points.", "The absorption of a small sphere of it in water has no strong, clear peak between 0.5 and 5 eV, but rises to 32 μm² per μm³ by 5 eV. The sphere's plasmon needs ε₁ near −3.5 and a small ε₂.", "From 2.37 eV to 2.94 eV, ε₁ is negative for one polarisation and positive for another, and that is the widest of several such stretches. But to count as hyperbolic it has to be larger in size than ε₂ in both, and no such range is 0.05 eV wide. Within that stretch it comes nearest at 2.62 eV, where ε is −2.1 + 25i across c and 2.1 + 25i along c."]}, "run_times": {"this_property": ["r²SCAN single point with independent-particle optics (12 atoms, 512 k-points, 128-point k-mesh for the optics, 197 bands, k·p interpolation between the k-points, spin-polarised): 79 s on 16 vCPUs (AMD EPYC)."]}}